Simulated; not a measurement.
{"material": "Cu₅Sn₄ with Pb on 4 of 12 Sn sites", "family": "alloyed compounds of solder joints and wire bonds", "design": {"compound": "Cu5Sn4", "pad_additive": "none", "pad_percent": 30, "solder_additive": "Pb", "solder_percent": 30}, "formula": "Cu15Sn8Pb4", "started_from": "a structure of the plain compound from a list of calculated crystals, which a learned potential may have relaxed", "space_group_of_that_start": "C2", "method": "r²SCAN, at 0 K, with the cell and atoms relaxed and without spin–orbit coupling", "check_against_measurements": {"summary": "For plain compounds the change of volume passed its check against diffraction, where differences between two missed by 1.6 percentage points (root mean square, 106 crystals), or 2.1 for those of Fe and Co (19). So did an additive's effect on it in alloys without Fe or Co, missing by 0.8 in 10 series. The heat was compared with calorimetry on 52 crystals, and on 11 additions, whose effects it missed by 3.7 kJ for each mole of atoms, against a bar of 2.5, and the energy above rivals is unchecked.", "properties": {"change of volume": {"bar": "missed, with an error in an additive's effect of 1.01 percentage points in alloys with Fe or Co, the only ones that missed, against a bar of 1 and 1.7 for predicting no change", "least_change_taken_as_resolved": "2.2 percentage points"}, "heat of reaction": {"bar": "missed, with an error in a change of 11 kJ for each mole of atoms, against a bar of 8 and 27 for predicting no change", "least_change_taken_as_resolved": "11.1 kJ/mol of atoms"}}}, "warnings": "The compound is in the lowest of the ordered structures that were tried, which isn't always the one that is known, and it may form only when hot or under pressure. Most measured compounds of Cu, Ni, Fe and Co give out more heat than is calculated, so a positive heat needn't mean that one doesn't form. The rivals are the elements and a list of binary compounds, calculated in the same way, with no solid solutions or ternary compounds. Phonons aren't tested.", "volume_change_on_forming_from_the_solid_elements_percent": -5.43, "heat_of_formation_kJ_per_mole_of_atoms": 2.3, "energy_above_its_rivals_kJ_per_mole_of_atoms": 5.26, "rivals_lowest_mixture_by_shares_of_the_atoms": {"Cu": 0.259, "Pb": 0.148, "CuSn": 0.593}, "largest_move_of_an_atom_on_relaxing_angstrom": 0.15, "largest_strain_of_the_cells_shape_percent": 0.8, "passes_the_test_of_stability": true, "test_of_stability": "On relaxing, no atom moves by over 0.6 Å and the cell's shape strains by at most 12%. The crystal also lies at most 5 kJ for each mole of atoms above its rivals, or, if the compound without additives already lies above its own rivals, at most 5 kJ more than that.", "volume_cubic_angstrom_per_atom": 18.1, "density_g_per_cm3": 9.282, "structure_before_relaxing": {"cell_angstrom": [[7.3956, 0.0, 0.0], [-3.6978, 6.4159, 0.0], [0.0, -0.0982, 10.2657]], "symbols": ["Cu", "Cu", "Cu", "Cu", "Cu", "Cu", "Cu", "Cu", "Cu", "Cu", "Cu", "Cu", "Cu", "Cu", "Cu", "Pb", "Pb", "Pb", "Sn", "Sn", "Sn", "Sn", "Sn", "Sn", "Sn", "Sn", "Pb"], "fractional_positions": [[0.32092, 0.0, 0.0], [0.99669, 0.01742, 0.62337], [0.97927, 0.98258, 0.37663], [0.01099, 0.01463, 0.87467], [0.99636, 0.98537, 0.12533], [0.31417, 0.34015, 0.74992], [0.97402, 0.65985, 0.25008], [0.31176, 0.6496, 0.62294], [0.66216, 0.3504, 0.37706], [0.31354, 0.66648, 0.87472], [0.64706, 0.33352, 0.12528], [0.61927, 0.32064, 0.87464], [0.29863, 0.67936, 0.12536], [0.63184, 0.33773, 0.62374], [0.29411, 0.66227, 0.37626], [0.67828, 0.0, 0.0], [0.65138, 0.0, 0.5], [0.94821, 0.32586, 0.75032], [0.62235, 0.67414, 0.24968], [0.95553, 0.6417, 0.98057], [0.31383, 0.3583, 0.01943], [0.97472, 0.66263, 0.51998], [0.31209, 0.33737, 0.48002], [0.32224, 0.98054, 0.73048], [0.34171, 0.01947, 0.26952], [0.67141, 0.70163, 0.75017], [0.96978, 0.29837, 0.24983]]}, "structure_after_relaxing": {"cell_angstrom": [[7.4538, -0.0318, 0.0018], [-3.7547, 6.4059, 0.0036], [0.0029, -0.0906, 10.2603]], "symbols": ["Cu", "Cu", "Cu", "Cu", "Cu", "Cu", "Cu", "Cu", "Cu", "Cu", "Cu", "Cu", "Cu", "Cu", "Cu", "Pb", "Pb", "Pb", "Sn", "Sn", "Sn", "Sn", "Sn", "Sn", "Sn", "Sn", "Pb"], "fractional_positions": [[0.32425, 0.00323, 0.00011], [1.00672, 0.00738, 0.62438], [0.99024, 0.97451, 0.37725], [0.02206, 0.00448, 0.87293], [1.00831, 0.978, 0.12573], [0.31284, 0.34035, 0.74859], [0.97278, 0.66046, 0.25138], [0.31025, 0.65008, 0.62424], [0.65078, 0.36046, 0.37599], [0.31309, 0.66733, 0.8741], [0.63659, 0.34366, 0.12539], [0.61021, 0.33446, 0.87591], [0.29734, 0.67922, 0.12563], [0.6224, 0.3476, 0.62253], [0.29452, 0.66288, 0.37566], [0.68162, -0.0031, -0.0002], [0.65202, -0.00071, 0.50001], [0.94292, 0.32508, 0.74998], [0.62275, 0.67346, 0.24874], [0.95852, 0.64015, 0.98408], [0.30784, 0.35679, 0.01642], [0.97581, 0.65863, 0.51833], [0.30693, 0.3372, 0.48176], [0.32749, 0.98465, 0.73366], [0.34366, 0.01836, 0.26651], [0.6714, 0.69984, 0.75011], [0.96897, 0.29555, 0.25078]]}, "additives_sites": "One ordered arrangement, the lowest that the learned potential PET-MAD found on relaxing candidates. It also gave the starting volume.", "unused_percentage": "Where the design's additive is \"none\", nothing is added, and the percentage beside it has no effect.", "run_times": ["search of arrangements with the learned potential PET-MAD (27 atoms): 73 s on 16 vCPUs (AMD EPYC).", "r²SCAN relaxation of the cell (27 atoms): 440 s on 16 vCPUs (AMD EPYC).", "r²SCAN relaxation of the cell (27 atoms): 358 s on 60 vCPUs (AMD EPYC).", "r²SCAN bands in the DFT code (27 atoms): 117 s on 60 vCPUs (AMD EPYC)."]}